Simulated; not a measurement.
{"formula": "CoGe", "space_group": "C2/m", "property": "orbital make-up of the electronic states", "method": {"name": "r²SCAN, with Löwdin's projections of the states", "program": "our DFT code", "known_error": "In our tests on 61 crystals, our DFT code and VASP agreed within 0.05 eV on a centre and 1 point on a share nine times in ten, but another choice of orbitals often changes a share by 10 to 60% of itself, and typically moves a centre by 0.1 eV, or by 0.3 for an early metal's d and 0.7 for a metal's p."}, "notes": ["Our DFT code projects the states on free atoms' orbitals, made orthogonal by Löwdin's method, and our own script averages over energy, so counts and shares are approximate.", "A shell's centre is the mean energy of the middle 80% of its filled states, over all its element's atoms, and its marks are the means around their 10% and 90% points. Its count includes its share of the bonds, so a formally empty shell has one too.", "Energies are from the Fermi level, and states are counted down to −12 eV, or −17 for Ge 4s and Ge 4p. A shell may have gaps between its marks, so its centre is a mean and needn't be a level. Weight in a distant band can pull a mark far out, and the centre too.", "Densities of states are of both spins, and are converged to about 5%, except beside narrow peaks and in dips. Those at the Fermi level are averaged over about 0.1 eV, so beside a steep edge they take in its tail.", "The rest of the states lies in shells that aren't named, such as most elements' outer s, or in no orbital, as between the atoms. Most metals' empty p shells aren't projected on, so their neighbours' counts and shares take in part of that weight.", "The remaining notes are on the crystal's structure and ground state.", "A crystal with this formula and space group has been made, but this one began from another, predicted structure, and needn't have the same arrangement of atoms.", "r²SCAN puts the magnetic metals Cr, Fe and Co too low in energy beside many of their compounds, so one that has been made can seem unstable, most of all where that element is among its competing phases.", "r²SCAN can give a metal moments that are too large, or that the real one lacks, and can choose the wrong order."], "caution": "The crystal's structure or ground state is in some doubt; see the notes after the results.", "values": {"filled_shells": {"Co 3d": {"electrons_per_atom": 8.0, "centre_eV": -2.28, "lower_mark_eV": -4.4, "upper_mark_eV": -1.0}, "Ge 4s": {"electrons_per_atom": 1.4, "centre_eV": -9.79, "lower_mark_eV": -13.0, "upper_mark_eV": -4.2}, "Ge 4p": {"electrons_per_atom": 2.8, "centre_eV": -5.17, "lower_mark_eV": -10.3, "upper_mark_eV": -2.0}}, "states_at_the_fermi_level_per_eV_per_atom": 0.6, "mean_states_per_eV_per_atom_in_ranges_from_the_fermi_level": {"−1.5 to 0 eV": 0.79, "−0.3 to 0 eV": 0.25, "0 to 0.3 eV": 0.76, "0 to 1.5 eV": 0.58}, "shares_at_the_fermi_level_percent": {"Co 3d": 79, "Ge 4p": 11, "Ge 4s": 7, "the rest": 3}, "states_at_the_fermi_level_per_eV_per_atom_of_its_element": {"Co 3d": 0.96, "Ge 4s": 0.08, "Ge 4p": 0.13}}, "structure": {"cell": {"a": 8.495, "b": 2.917, "c": 4.047, "beta": 103.25}, "sites": [["Co", "4i", 0.1128, 0, 0.299], ["Ge", "4i", 0.3786, 0, 0.1955]], "relaxed_in": "r²SCAN", "starting_structure": "a calculated one from the Alexandria database"}, "ground_state": {"method": "r²SCAN", "program": "our DFT code", "energy_above_hull_meV_per_atom": 175, "magnetic_order": "antiferromagnetic"}, "notes_on_the_results": {"notes": ["Within 1.5 eV of the Fermi level the density of states, per eV and atom and averaged over about 0.1 eV, is highest (1.95) at −1.45 eV. Within 1.5 eV of the Fermi level it is lowest (0.17) at −0.25 eV.", "The remaining notes are on the crystal's structure and ground state.", "The crystal lies 175 meV per atom above another structure of this formula, one built by analogy with a form of NiGe, in space group Pnma.", "Another structure of this formula, one from the Materials Project in space group P2_13, lies 90 meV per atom below the crystal."]}, "run_times": {"this_property": ["Our DFT code, r²SCAN single point with density of states (8 atoms, 540 k-points, 2,992-point k-mesh for the density of states, spin-polarised): 39 s on 16 vCPUs (AMD EPYC)."]}}